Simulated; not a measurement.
{"formula": "SiPN3", "space_group": "Cc", "property": "effective masses", "method": {"name": "r²SCAN without spin–orbit coupling or phonons, as the bare bands' conductivity masses, averaged over each edge's carriers at 300 K", "program": "The DFT code and BoltzTraP2 26.3.1", "known_error": "In our tests against HSE06 with spin–orbit coupling, r²SCAN's mean masses were 8% off for the electrons of 12 semiconductors and 13% off for the holes of nine, which were mostly too light."}, "notes": ["A carrier's mass is the harmonic mean over directions.", "The distance to the next band is the least at one k-point, among the states within 0.1 eV of the edge.", "Coordinates of k are in the reciprocal axes of the conventional cell.", "The remaining notes are on the crystal's structure and ground state.", "The gap in r²SCAN is typically 20 to 30% too narrow, by our tests."], "caution": "The crystal's structure or ground state is in some doubt; see the notes after the results.", "structure": {"cell": {"a": 5.249, "b": 9.133, "c": 9.361, "beta": 90.18}, "sites": [["Si", "4a", 0, 0.1593, 0], ["Si", "4a", 0.1761, 0.3388, 0.2485], ["P", "4a", 0.0059, 0.1713, 0.4949], ["P", "4a", 0.1845, 0.331, 0.7462], ["N", "4a", 0.0749, 0.011, 0.4651], ["N", "4a", 0.1056, 0.4897, 0.7161], ["N", "4a", 0.2097, 0.2894, 0.4254], ["N", "4a", 0.222, 0.279, 0.919], ["N", "4a", 0.4612, 0.2844, 0.6749], ["N", "4a", 0.4698, 0.2848, 0.1693]], "relaxed_in": "r²SCAN", "starting_structure": "a calculated one from the Alexandria database"}, "values": {"electron_mass_mₑ": 0.61, "electron_masses_by_direction_mₑ": {"along [101]": 0.24, "along b": 2.7, "at 28° from a": 2.7}, "electron_density_of_states_mass_mₑ": 1.2, "effective_density_of_conduction_states_at_300_K_per_cm3": 3.2e+19, "conduction_bottom_at": "Γ", "distance_to_the_next_conduction_band_eV": 0.31, "hole_mass_mₑ": 2.0, "hole_masses_by_direction_mₑ": {"along b": 1.0, "along c": 2.8, "along a": 5.7}, "hole_density_of_states_mass_mₑ": 3.6, "effective_density_of_valence_states_at_300_K_per_cm3": 1.7e+20, "valence_top_at": "near k = (0, 0, 0.38)", "distance_to_the_next_valence_band_eV": 0.0}, "ground_state": {"method": "r²SCAN", "program": "dft", "energy_above_hull_meV_per_atom": 17, "magnetic_order": "none"}, "notes_on_the_results": {"notes": ["The remaining notes are on the crystal's structure and ground state.", "Another structure of this formula, one from the Materials Project in space group P2_1, lies 8 meV per atom below the crystal."]}, "run_times": {"this_property": ["r²SCAN single point with band energies, 5 runs (20 atoms, 48 k-points): from 11 s (bands at 78 k-points) to 30 s (bands at 320 k-points) on 16 vCPUs (AMD EPYC), summing to 1.8 min.", "r²SCAN single point with band energies (20 atoms, 48 k-points, bands at 1 k-point): 13 s on 4 vCPUs (AMD EPYC).", "BoltzTraP2, band interpolation and Boltzmann transport (20 atoms, 5 bands, 586 irreducible k-points): 6 s on 4 vCPUs (AMD EPYC).", "Together these used 30 vCPU-minutes."]}}